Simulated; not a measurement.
{"formula": "CuCl2", "space_group": "C2/m", "property": "relaxed structure and ground state", "method": {"name": "BLYP", "program": "dft", "in_general": "The crystal is relaxed with density functional theory in a plane-wave PAW code, using BLYP, a GGA functional, with spin. DFT starts from a learned potential's guess (PET-MAD or PET-OMat) where that lies near the starting structure, and from the starting structure too where the guess goes far. A few collinear magnetic orders are tried wherever a moment survives, and the relaxation keeps the starting symmetry unless such an order lowers it. All this is at 0 K, for perfectly ordered crystals, without zero-point energy, spin–orbit coupling, a Hubbard U or long-range dispersion forces."}, "caution": "Some of these results are doubtful; see the notes after them.", "values": {"volume_Å3_per_atom": 94.8, "density_g_per_cm3": 0.78, "formation_energy_eV_per_atom": -0.62, "band_gap_eV": 0.72, "least_direct_gap_eV": 0.72, "magnetic_order": "antiferromagnetic", "net_spin_moment_μB_per_formula_unit": 0.0, "largest_atomic_spin_moment_μB": 0.47}, "structure": {"cell": {"a": 16.672, "b": 3.352, "c": 13.271, "beta": 129.93}, "sites": [["Cu", "2a", 0, 0, 0], ["Cl", "4i", 0.3809, 0, 0.8724]], "relaxed_in": "BLYP", "starting_structure": "a measured one from the Crystallography Open Database", "before_relaxation": {"space_group": "C2/m", "cell": {"a": 6.904, "b": 3.299, "c": 6.635, "beta": 119.5}, "sites": [["Cu", "2a", 0, 0, 0], ["Cl", "4i", 0.2754, 0, 0.7706]]}}, "measured": ["The calculation began from the structure of COD 9001506 (Burns and Hawthorne, American Mineralogist 78, 187, 1993)."], "notes_on_the_results": {"notes": ["Relaxed CuCl₂: space group C2/m, 3 atoms in the primitive cell, 94.80 Å³ per atom, 0.78 g/cm³", "Neighbours: Cu has 4 Cl at 2.30 Å [CuCl₄ square, angles 87 to 93°]. Cl has 2 Cu at 2.30 Å (93° apart). The shortest Cu–Cu distance is 3.35 Å.", "The strongest bonds, judged by their lengths, form chains, and the shortest contact between those is Cl–Cl at 7.23 Å.", "DFT ends in this structure from a learned potential's guess, which lay near the starting structure.", "Formation energy: −0.620 eV per atom, from fcc Cu (space group Fm-3m) and Cl₂ molecules.", "Magnetism: antiferromagnetic, with no net moment. Spins are opposed in half of the Cu–Cu pairs at 3.35 Å. The moments within atomic spheres, whose radii are about 0.4 of each atom's shortest bond and so grow with it, are Cu ±0.47; Cl ±0.17 and 0.00 μB.", "This is the lowest state found from 17 collinear starts. On one structure close to the final one, rougher runs with fewer k-points give the states these energies in meV per Cu, by the share of Cu–Cu pairs that are opposed: this order (half at 3.35 Å, 3/4 at 8.50 Å and 1/4 at 10.32 Å), −26; none at 3.35 Å, none at 8.50 Å and all at 10.32 Å, 0.0; parallel, 0; none at 3.35 Å, all at 8.50 Å and none at 10.32 Å, 0.0; all at 3.35 Å, half at 8.50 Å and half at 10.32 Å, +11.7. With each relaxed and with the full k-points, this state lies 26 meV per Cu below parallel spins.", "Band gap (BLYP): 0.72 eV, direct. That is in the zone of the magnetic cell, which is 4 times as large as the crystal's primitive cell and folds its bands."], "on_the_method": {"caveats": ["Its layers, chains or molecules are all but unbound in this functional, so its volume probably depends on where the relaxation stopped."]}}, "run_times": {"this_calculation": ["BLYP single point, 27 runs: from 3 s (3 atoms, 54 k-points, light settings) to 11 s (12 atoms, 20 k-points, spin-polarised, light settings) on 4 vCPUs, summing to 3.2 min.", "BLYP single point (12 atoms, 36 k-points, spin-polarised, light settings): 11 s on 16 vCPUs (AMD EPYC).", "BLYP relaxation, unconverged (3 atoms, 648 k-points, spin-polarised, 30 steps): 4.6 min on 4 vCPUs (Intel Xeon).", "BLYP relaxation, 2 runs (3 atoms, 144 k-points, spin-polarised, 2 steps): 7 to 10 s each on 4 vCPUs (AMD EPYC).", "BLYP relaxation, 4 runs (spin-polarised): from 5 s (12 atoms, 18 k-points, 2 steps) to 31 s (12 atoms, 24 k-points, 15 steps) on 16 vCPUs (AMD EPYC), summing to 57 s.", "BLYP single point with band energies, 2 runs (12 atoms, 40 k-points, spin-polarised): 23 s (bands at 98 k-points) and 31 s (bands at 107 k-points) on 16 vCPUs (AMD EPYC).", "Together these used 65 vCPU-minutes."]}}